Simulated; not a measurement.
{"formula": "MgHf2Al3", "space_group": "P6_3/mmc", "property": "electric field gradients and quadrupole couplings", "method": {"name": "r²SCAN", "program": "dft", "known_error": "These runs use the DFT code's usual PAW data, as the ground state did."}, "notes": ["The gradients are for atoms at rest. Vzz is the tensor's principal value of largest size. A coupling is the size of eQVzz/h, for the isotope's tabulated quadrupole moment Q (Stone, IAEA, INDC(NDS)-0833, 2021).", "Spin–orbit coupling is left out, which can move the gradients at and beside Hf. In our tests it moved some heavy elements' by next to nothing, and Bi's in Bi₂Se₃ by over half.", "The gradients are those of the magnetic state, whose order, uneven filling of the orbitals or slight distortion can give a site a gradient or an asymmetry that the structure's symmetry forbids. Where it makes a site's atoms differ, the largest is given. An NQR line leaves out the hyperfine field of that order, which would split it."], "caution": "Some of these results are doubtful; see the notes after them.", "structure": {"cell": {"a": 5.358, "c": 8.667}, "sites": [["Mg", "2a", 0, 0, 0], ["Hf", "4f", "1/3", "2/3", 0.0652], ["Al", "6h", 0.8271, 0.6542, 0.25]], "relaxed_in": "r²SCAN", "starting_structure": "a calculated one from the Alexandria database"}, "values": {"sites": {"Mg": {"Vzz_1e21_V_per_m2": 1.14, "asymmetry": 0.0, "isotope": "25Mg", "quadrupole_coupling_size_MHz": 5.49, "highest_NQR_line_MHz": 1.65}, "Hf": {"Vzz_1e21_V_per_m2": -4.35, "asymmetry": 0.0, "isotope": "177Hf", "quadrupole_coupling_size_MHz": 354, "highest_NQR_line_MHz": 75.9}, "Al": {"Vzz_1e21_V_per_m2": -0.64, "asymmetry": 0.88, "Vzz_axis": "along c", "isotope": "27Al", "quadrupole_coupling_size_MHz": 2.27, "highest_NQR_line_MHz": 0.612}}}, "ground_state": {"method": "r²SCAN", "program": "dft", "energy_above_hull_meV_per_atom": 67, "magnetic_order": "ferromagnetic", "kind_of_order_is_decided_in_this_method": false}, "notes_on_the_results": {"notes": ["By Löwdin's projections in the DFT code, Al's p orbital along the axis of Vzz holds 1.01 electrons, and the two across it 0.81 each on average. These counts move charge from anions to cations, so they compare only between sites with like neighbours, and to about 0.03 electron. In our tests an imbalance of under 0.2 electron followed the gradient poorly.", "At Mg and Hf, a coarser mesh of k-points may change the gradient by up to a quarter, or by 0.04 × 10²¹ V/m² where it is small.", "Where the asymmetry is near 1, Vzz's sign and axis say little.", "The remaining notes are on the crystal's structure and ground state.", "The magnetic order is undecided, since the lowest states are too close to rank with confidence. DFT often gives a metal weak moments that the real one lacks, so this one's may not be real."]}, "run_times": {"this_property": ["r²SCAN single point with electric field gradients (12 atoms, 1,152 k-points, spin-polarised): 2.5 min on 4 vCPUs (Intel Xeon).", "r²SCAN single point with electric field gradients on a coarser k-mesh as a check (12 atoms, 486 k-points, spin-polarised): 57 s on 4 vCPUs (Intel Xeon).", "r²SCAN single point, 2 runs (12 atoms, 486 k-points, spin-polarised): 28 to 31 s each on 16 vCPUs (AMD EPYC).", "Together these used 30 vCPU-minutes."]}}